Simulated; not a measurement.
{"series": "The resistance of the (30-35)[1-210] symmetric tilt boundary in hcp conductors", "what_changes": "the conductor, and with it any crystal structure and the boundary's lowest form, such as which element lies on its plane", "about": "These values are gathered from the members' own records, and the series may have further members that aren't given here. A pair of members is compared in the methods that have both. The methods disagree on it if two put it in opposite orders, each by more than any stated margin, and it's otherwise too close to tell if one is within that margin. Signs are counted likewise. A percentage is null where the mean size is within the margin. Agreement between methods doesn't show that they're right.", "quantities": [{"quantity": "the specific resistance at 300 K, in fΩ m²", "methods_and_checks": [{"for": ["Co (hcp)"], "about": "The resistance leaves out the perfect crystals' ballistic one. In a magnet each spin's resistance is found alone, and the two are combined in parallel. This method missed its lab check. As a share of what measured polycrystals show for each boundary crossed, which is itself uncertain by up to twofold, the median resistance of clean coincidence boundaries was about 90% in Al, 20% in Cu and 20% in Ni. Against less certain measurements it was about 50% in Au and 80% in Mo. Aluminium's coherent twin resisted 9 times as much as in its one measurement, in each of two programs. Earlier studies by this method missed too, as real boundaries in bulk metals resisted more than the calculated ones."}, {"for": ["Ru (hcp)"], "about": "Landauer transmission from plane-wave DFT, in r²SCAN, PBEsol and LAK (the meta-GGA of Lebeda, Aschebrock and Kümmel), across one flat, ordered boundary that r²SCAN relaxed from potentials' proposals. The resistance leaves out the perfect crystals' ballistic one. This method missed its lab check. As a share of what measured polycrystals show for each boundary crossed, which is itself uncertain by up to twofold, the median resistance of clean coincidence boundaries was about 90% in Al, 20% in Cu and 20% in Ni. Against less certain measurements it was about 50% in Au and 80% in Mo. Aluminium's coherent twin resisted 9 times as much as in its one measurement, in each of two programs. Earlier studies by this method missed too, as real boundaries in bulk metals resisted more than the calculated ones."}], "members": [{"member": "Co (hcp)"}, {"member": "Ru (hcp)", "note": "In the transmission's longer slab r²SCAN leaves a force of 0.12 eV/Å on a relaxed atom.", "r²SCAN": 0.661, "PBEsol": 0.668, "LAK": 0.661}]}]}